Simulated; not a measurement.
{"formula": "SrMg2N2", "space_group": "P-3m1", "property": "point defect", "of": {"defect": "La on Sr's site"}, "method": {"name": "r²SCAN supercell at one k-point, searched from several starting structures in PBEsol, corrected for its size, and set against HSE06's band edges", "program": "VASP 6.6.1, with our DFT code for the band edges and the permittivity, and pydefect 0.10.1 for the correction", "known_error": "Twenty donors' levels were 0.15 eV from measured ones on average, but the seven deeper than 0.1 eV were 0.4 off and the worst 1.4; formation energies were 0.5 eV off for Schottky and Frenkel pairs, nearly all in halides, and a like calculation of neutral oxygen vacancies was 0.8 eV off."}, "notes": ["Charges from +1 to −3 were calculated, in a supercell of 60 atoms whose images lie 9.6 Å apart. There, at one mean-value k-point, away from Γ, VASP relaxed 18 defect structures with PBEsol, and then, with r²SCAN, the best at each charge that the defect held. A relaxation stops, often at its first step in the second functional, once it is predicted to gain under 4 meV more in the first or 8 meV in the second, and that gain is counted. One that runs out of steps may have up to 50 meV left. The size correction (after Kumagai and Oba) uses a static permittivity of 14.4 to 19.1 by axis.", "Aligned by the mean electrostatic potential, HSE06's valence-band top lies 0.55 eV below r²SCAN's, and its conduction-band bottom 0.06 eV below r²SCAN's, whose gap is 2.41 eV with the supercell's settings. Unless it is said below, a deep level stays put while those edges move, so its depth changes by that edge's shift.", "Where La has a partly filled d or f shell, its levels are less sure, since r²SCAN misplaces such a shell.", "The remaining notes are on the crystal's structure and ground state.", "The gap in r²SCAN is typically 20 to 30% too narrow, by our tests."], "caution": "Some of these results are doubtful; see the notes after them.", "values": {"host_band_gap_eV": 2.91, "stable_charges": [1, 0], "further_charges_may_be_stable": true, "transition_levels": [{"charges": "+1/0", "above_valence_band_eV": null, "below_conduction_band_eV": null}], "formation_energy_with_fermi_level_at_valence_band_top_eV": {"+1": -1.37, "0": null, "-1": 4.68, "-2": 8.12}, "formation_energy_with_fermi_level_in_mid_gap_eV": 0.08, "growth_for_these_energies": {"favours_the_defect": "most", "chemical_potentials_from_elements_at_0_K_eV": {"La": -1.49, "Sr": -0.24}, "in_equilibrium_with": ["solid Mg₃N₂ from the Materials Project", "solid Sr₂N from the Materials Project", "solid LaN from our own calculations"]}, "unpaired_electrons": {"+1": 0, "0": 1}}, "structure": {"cell": {"a": 3.612, "c": 6.346}, "sites": [["Sr", "1a", 0, 0, 0], ["Mg", "2d", "1/3", "2/3", 0.3694], ["N", "2d", "1/3", "2/3", 0.7195]], "relaxed_in": "r²SCAN", "starting_structure": "a calculated one from the Materials Project"}, "ground_state": {"method": "r²SCAN", "program": "our DFT code", "energy_above_hull_meV_per_atom": 0, "magnetic_order": "none"}, "notes_on_the_results": {"notes": ["It isn't known whether the defect can turn negative.", "At a charge of +1, it has 6 N at 2.67 Å and 6 Mg at 3.16 Å, where Sr had 6 N at 2.74 Å and 6 Mg at 3.14 Å. At a charge of 0 the defect has the localised electron. 44% of its orbital is on one La. The La's 6 bonds to N, of 2.67 Å, lengthen by between 0.02 and 0.08 Å.", "The following capture's numbers are only for information, and aren't settled, since the energy of one of its two charges isn't. At a charge of 0 the defect can capture a hole from the valence-band top, which frees 2.68 eV. The atoms then move, by 1.3 amu^½ Å in mass-weighted distance, and give 0.43 eV to phonons, so the emission peaks at 2.24 eV. Of that relaxation, 0.24 eV is the correction for the cell's size, mostly for the ions' polarisation beyond it. The motion and its forces are only those within the cell. By the forces that set off that motion, the phonons' mean energy is 53 meV, and so the Huang–Rhys factor is 8.1. That makes the band 0.36 eV wide at half its height in the cold, and 0.41 eV at 300 K. The two states' parabolas cross 2.9 eV up, which is the classical barrier to capture without light. Any error in HSE06's gap passes into these energies.", "At a charge of 0 the electron settles on La, whose empty 4f levels r²SCAN puts too low, so that charge's energy and levels aren't settled.", "These numbers aren't settled, and are only for information. With the Fermi level at the valence-band top, the formation energy came out at 1.30 eV at a charge of 0. A localised carrier's energy is from an orbital of the distorted cell without it, and moves with its band edge from r²SCAN to HSE06. Counted from the valence-band top, the runs put the level (+1/0) at 2.68 eV.", "With the Fermi level at the valence-band top, the formation energy is 11.96 eV at a charge of −3. By these runs that charge is never stable, and in a larger cell the defect may not keep it.", "N₂ is taken as no richer than at 1000 K and 1 bar, and all else is at 0 K. With the Fermi level less than 1.37 eV above the valence-band top its energy is below zero, so it would form until it had pushed the Fermi level back.", "Only the nearest neighbours are listed, so longer bonds may be left out. HSE06 often makes so wide a gap too narrow, by a few tenths of an eV or, in the widest, by over 2 eV, so levels may lie further from one edge or both than is given, and one just inside the true gap may be missed. The edges' error also passes into the formation energies of charged states, and of those with a shallow or localised carrier."]}, "run_times": {"this_property": ["Our DFT code, r²SCAN single point (5 atoms, 196 k-points): 7 s on 4 vCPUs (Intel Xeon).", "Our DFT code, HSE06 single point with band energies (5 atoms, 196 k-points, bands at 3 k-points): 18 s on 16 vCPUs (AMD EPYC).", "Our DFT code, r²SCAN single point with band energies (5 atoms, 288 k-points, bands at 4 k-points): 7 s on 4 vCPUs (Intel Xeon).", "Our DFT code, r²SCAN DFPT Γ-point phonons, permittivity and Born charges with their ground state (5 atoms, 243 k-points, further k-points of its own for the field's response): 26 s on 4 vCPUs (AMD EPYC).", "pydefect, finite-size charge corrections, 25 runs: 2 to 5 s each on 4 vCPUs (AMD EPYC), summing to 65 s.", "Its runs, timed or not, include those on the perfect crystal, and any on an element, but not those behind its hull of competing phases."]}}